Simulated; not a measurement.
{"formula": "V2Mn3Al3", "space_group": "Immm", "property": "Bader charges", "method": {"name": "r²SCAN, with Bader's analysis of the density", "program": "our DFT code", "known_error": "In our tests on over 100 crystals, our DFT code's and VASP's mean charges of an element differed by 0.01 e in the median, and by about 0.3 e at most, in perchlorates, where our DFT code's match a calculation with all the electrons."}, "notes": ["Sites are numbered by element in the order of the structure's list, and are given only where an element's atoms differ by 0.05 e or more.", "A Bader charge is not an oxidation state: in a salt it's usually smaller, and in an alloy it also counts how the atoms share the space.", "Our own script averages the atoms' charges, and gives any maximum of the density on a bond between two like atoms of a non-metal or metalloid to those atoms.", "Electrons between the atoms, as in an electride, count as an atom's unless the density has a maximum there.", "The remaining notes are on the crystal's structure and ground state.", "r²SCAN can give a metal moments that are too large, or that the real one lacks, and can choose the wrong order.", "r²SCAN's large moments on Mn made several metals' volumes over 5% too large in our tests."], "values": {"mean_charges_e": {"V": 0.36, "Mn": -0.71, "Al": 0.47}, "charges_of_unlike_sites_e": {"Mn1": -0.65, "Mn2": -0.74, "Al1": 0.51, "Al2": 0.45}, "mean_basin_volumes_Å3": {"V": 12.6, "Mn": 16.3, "Al": 12.1}}, "structure": {"cell": {"a": 3.235, "b": 4.128, "c": 16.518}, "sites": [["V", "4i", 0, 0, 0.2562], ["Mn", "2a", 0, 0, 0], ["Mn", "4j", 0.5, 0, 0.3753], ["Al", "2c", 0.5, 0.5, 0], ["Al", "4j", 0.5, 0, 0.1274]], "relaxed_in": "r²SCAN", "starting_structure": "a calculated one from the Alexandria database"}, "ground_state": {"method": "r²SCAN", "program": "our DFT code", "energy_above_hull_meV_per_atom": 30, "magnetic_order": "antiferromagnetic"}, "run_times": {"this_property": ["Our DFT code, r²SCAN single point with Bader charges (16 atoms, 480 k-points, spin-polarised): 1.8 min on 16 vCPUs (AMD EPYC)."]}}